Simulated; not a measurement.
{"formula": "Ni2PdZn8", "space_group": "Cmmm", "property": "orbital make-up of the electronic states", "method": {"name": "r²SCAN, with Löwdin's projections of the states", "program": "our DFT code", "known_error": "In our tests on 61 crystals, our DFT code and VASP agreed within 0.05 eV on a centre and 1 point on a share nine times in ten, but another choice of orbitals often changes a share by 10 to 60% of itself, and typically moves a centre by 0.1 eV, or by 0.3 for an early metal's d and 0.7 for a metal's p."}, "notes": ["Our DFT code projects the states on free atoms' orbitals, made orthogonal by Löwdin's method, and our own script averages over energy, so counts and shares are approximate.", "A shell's centre is the mean energy of the middle 80% of its filled states, over all its element's atoms, and its marks are the means around their 10% and 90% points. Its count includes its share of the bonds, so a formally empty shell has one too.", "In our tests against measurement (in arXiv:1505.05245 and arXiv:2007.11150), r²SCAN put the d states of Zn and Cd 1.6 to 3.2 eV too high.", "Energies are from the Fermi level, and states are counted down to −12 eV, or −17 for Zn 3d. A shell may have gaps between its marks, so its centre is a mean and needn't be a level. Weight in a distant band can pull a mark far out, and the centre too.", "Densities of states are of both spins, and are converged to about 5%, except beside narrow peaks and in dips. Those at the Fermi level are averaged over about 0.1 eV, so beside a steep edge they take in its tail."], "caution": "Some of these results are doubtful; see the notes after them.", "structure": {"cell": {"a": 7.634, "b": 9.799, "c": 4.031}, "sites": [["Ni", "4i", 0, 0.1219, 0], ["Pd", "2c", 0.5, 0, 0.5], ["Zn", "4h", 0.1625, 0, 0.5], ["Zn", "4j", 0, 0.2441, 0.5], ["Zn", "8p", 0.1722, 0.3647, 0]], "relaxed_in": "r²SCAN", "starting_structure": "a calculated one from the Alexandria database"}, "values": {"filled_shells": {"Ni 3d": {"electrons_per_atom": 9.1, "centre_eV": -1.8, "lower_mark_eV": -3.1, "upper_mark_eV": -0.8}, "Pd 4d": {"electrons_per_atom": 9.6, "centre_eV": -3.55, "lower_mark_eV": -5.8, "upper_mark_eV": -2.2}, "Zn 3d": {"electrons_per_atom": 10.0, "centre_eV": -7.54, "lower_mark_eV": -8.1, "upper_mark_eV": -6.9}}, "states_at_the_fermi_level_per_eV_per_atom": 0.36, "mean_states_per_eV_per_atom_in_ranges_from_the_fermi_level": {"−1.5 to 0 eV": 0.62, "−0.3 to 0 eV": 0.39, "0 to 0.3 eV": 0.33, "0 to 1.5 eV": 0.26}, "shares_at_the_fermi_level_percent": {"Ni 3d": 32, "Pd 4d": 3, "Zn 3d": 2, "the rest": 64}, "states_at_the_fermi_level_per_eV_per_atom_of_its_element": {"Ni 3d": 0.64, "Pd 4d": 0.12, "Zn 3d": 0.008}}, "ground_state": {"method": "r²SCAN", "program": "our DFT code", "energy_above_hull_meV_per_atom": 69, "magnetic_order": "none"}, "notes_on_the_results": {"notes": ["Within 1.5 eV of the Fermi level the density of states, per eV and atom and averaged over about 0.1 eV, is highest (1.29) at the lower end of that range. Within 1.5 eV of the Fermi level it is lowest (0.18) at the upper end of that range.", "The rest of the states lies in shells that aren't named, such as most elements' outer s, or in no orbital, as between the atoms. At the Fermi level it is so large that the named shells are a poor description. Most metals' empty p shells aren't projected on, so their neighbours' counts and shares take in part of that weight."]}, "run_times": {"this_property": ["Our DFT code, r²SCAN single point with density of states (11 atoms, 324 k-points, 1,936-point k-mesh for the density of states): 35 s on 16 vCPUs (Intel Xeon)."]}}